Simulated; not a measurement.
{"formula": "LiYF4", "space_group": "I4_1/a", "property": "the gap and the moments in HISS, a hybrid with two range separations", "method": {"name": "a middle-range hybrid, starting from the crystal as relaxed in r²SCAN", "program": "dft", "run_in": "HISS", "in_general": "HISS has exact exchange only at middle range (Lucero et al., 2012). Spin–orbit coupling and zero-point motion are left out. Allowing for those, in our tests it usually beat HSE06 in main-group semiconductors above 1.5 eV (tetrahedral ones mostly within 0.3), copper and silver halides, and wide-gap ionic crystals, though there it stays too narrow. Narrower gaps were too wide, and transition-metal oxides' by up to 3 eV. The DFT code gives the levels and the moments, and our own scripts find the band edges among them.", "caveats": ["The authors of HISS fitted its three parameters partly to the band gaps of a small set of solids, and this crystal may have been among them."]}, "notes": ["The DFT code calculated the crystal as relaxed in r²SCAN, with no atom moved, in HISS, which has exact exchange only at middle range, on PBE: at most 36%, where two electrons are 0.8 Å apart, and none where they meet or are far apart."], "values": {"band_gap_by_HISS_in_eV": 11.52, "excess_of_the_least_direct_gap_over_the_band_gap_by_HISS_in_eV": 0}, "structure": {"origin_choice": 2, "cell": {"a": 5.158, "c": 10.728}, "sites": [["Li", "4a", 0, 0.25, 0.125], ["Y", "4b", 0, 0.25, 0.625], ["F", "16f", 0.1636, 0.0306, 0.7941]], "relaxed_in": "r²SCAN", "starting_structure": "a measured one from the Crystallography Open Database"}, "notes_on_the_results": {"notes": ["Band gap (HISS): 11.52 eV, direct, at Γ. r²SCAN's own gap is 8.92 eV, from the zone-boundary point k = (0, 0, 1) to Γ, and its least direct gap is 8.96 eV. Here k is in the reciprocal axes of the conventional cell."]}, "run_times": {"this_calculation": ["HISS single point with band energies (12 atoms, 32 k-points, bands at 5 k-points): 38 s on 16 vCPUs (AMD EPYC)."]}}